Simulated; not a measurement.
{"formula": "LuUO4", "space_group": "R-3m", "property": "magnetic ordering temperature, exchange couplings and magnons", "method": {"name": "r²SCAN+U (U = 1 eV on uranium) fit to collinear orders' energies, with a classical Monte Carlo", "program": "The DFT code and UppASD 6.0.2", "known_error": "Our tests had too few crystals with such spins to give its error."}, "notes": ["The couplings are from the energies of collinear orders, with the relaxed crystal held. 16 runs were made, in cells of up to 24 atoms. The k-meshes have 30 to 100 points. The order's distortion, which is averaged out of the structure, is left out of these runs too. It lowers the calculated order, so the model can understate that order's stability and its ordering temperature.", "The Curie–Weiss temperature is much rougher than an ordering temperature, and can have the wrong sign where couplings compete.", "With the same couplings, quantum spins S would have mean-field and Curie–Weiss temperatures (S + 1)/S times as large as these classical ones.", "With a U the couplings and magnons may still be too strong. Classical spins order too low, which can hide that in the temperature.", "The remaining notes are on the crystal's structure and ground state.", "The ground state's moments on uranium are the spins alone, without the orbital moments that spin–orbit coupling brings. The real moments on uranium, and their order, may be quite different, or they may vanish.", "An order of f orbitals can distort a crystal far more here than it really does.", "In our tests on UO₂, CeO₂ and CeF₃, the gap in r²SCAN+U was about 1 to 3 eV too narrow (against the measured gaps in Chen and Kaltsoyannis, J. Phys. Chem. C 126, 11426, 2022; Lukens et al., Chemical Science, 2023; and Itoh et al., Journal of Luminescence, 2009).", "With spin–orbit coupling a gap in r²SCAN+U is usually too narrow, so it needn't be nearer the real one than the gap without.", "r²SCAN+U can choose the wrong magnetic order, or give one to a crystal that really has none."], "caution": "Some of these results are doubtful; see the notes after them.", "values": {"neel_temperature_K": null}, "structure": {"cell": {"a": 3.846, "c": 17.599}, "sites": [["Lu", "3a", 0, 0, 0], ["U", "3b", 0, 0, 0.5], ["O", "6c", 0, 0, 0.13], ["O", "6c", 0, 0, 0.379]], "relaxed_in": "r²SCAN+U (U = 1 eV on uranium)", "starting_structure": "a calculated one from the Alexandria database"}, "ground_state": {"method": "r²SCAN+U", "program": "dft", "energy_above_hull_meV_per_atom": 33, "magnetic_order": "antiferromagnetic"}, "notes_on_the_results": {"notes": ["Because of the f moments of U, none of the figures below is given as a value.", "They are fitted to E = −Σ J e·e over pairs of unit vectors, so a positive J favours parallel spins. There are 5 couplings, out to 7.7 Å, which take in those of longer bonds. Of the couplings, 1 is too small to tell from none, and taken as none. The fit misses the energies by 0.02 meV per spin, where those energies span 7.7 meV per spin. The spins are U 1.0 μB, by the orders' net moments. Spin–orbit coupling is left out, and the functional describes the f moments of U badly, so what follows may be far from the truth.", "The chief couplings in meV, each with the first atom's number of such neighbours and how their spins lie: U–U −1.64 (6 at 3.85 Å, 67% opposed), +0.02 (6 at 6.27 Å, 33% opposed), −0.27 (6 at 6.66 Å, 67% opposed), +0.18 (6 at 7.69 Å, parallel).", "All of one atom's couplings add up to: U +4.95 meV. In such a sum each counts as positive where it favours this order. In the model, parallel spins lie 7.6 meV per spin above this order, with the structure held.", "In the model this order is stable against every small turn, so no spiral, canting or other order lies lower.", "In a classical Monte Carlo (UppASD) it orders at 7.7 K, against 19 K in mean field. In one direction its order has next to no stiffness, since its layers or chains are hardly coupled or since couplings cancel, and a lone layer or chain of such spins never quite orders. So the Monte Carlo's figure is only an estimate: the temperature at which the order spreads across the finite sample that was simulated, or across one of its layers. Whether and where the real crystal orders would depend on its anisotropy and on quantum fluctuations, which are left out. Couplings that oppose this order cancel 44% of those that favour it. The Monte Carlo's figure is sensitive to errors in that share. The Curie–Weiss temperature is −40 K for these classical spins.", "Magnons, by UppASD's linear spin-wave theory without anisotropy: their band is 16 meV wide, and long waves travel at 8.1 km/s in the fastest direction and 0.97 in the slowest.", "The remaining notes are on the crystal's structure and ground state.", "The crystal lies 33 meV per atom above another structure of this formula, one from our own calculations in space group I4/mcm.", "An order of the f orbitals strains the crystal by up to 1.7% and shifts atoms by up to 0.01 Å, which is averaged out in the structure that is given."]}, "run_times": {"this_property": ["r²SCAN+U single point, 10 runs (spin-polarised): from 40 s (12 atoms, 54 k-points) to 1.9 min (24 atoms, 30 k-points) on 4 vCPUs (AMD EPYC), summing to 12 min.", "r²SCAN+U single point, 6 runs (24 atoms, 36 k-points, spin-polarised): 45 s to 1.7 min each on 16 vCPUs, summing to 7.6 min.", "UppASD, classical Heisenberg Monte Carlo temperature scan with the model's ground state and spin waves (2 spins and 24 couplings per cell, supercells of some thousands of spins): 24 s on 16 vCPUs (Intel Xeon).", "Together these used 3.0 vCPU-hours."]}}